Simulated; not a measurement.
{"formula": "Ge3N4", "space_group": "P31c", "property": "point defect", "of": {"defect": "O on N's site", "site": ["N", "6c", 0.0032, 0.6835, 0.0428]}, "method": {"name": "DD-RSH-CAM supercell at one k-point, with the atoms held where r²SCAN left them after a search in PBEsol, and corrected for its size", "program": "VASP 6.6.1, with our DFT code for the band gap and the permittivities, and pydefect 0.10.1 for the correction", "known_error": "Seventeen donors' levels were 0.19 eV from measured ones on average, but the six deeper than 0.1 eV were 0.4 off and the worst 1.7."}, "notes": ["Only the nearest neighbours are listed, so longer bonds may be left out.", "The remaining notes are on the crystal's structure and ground state.", "The gap in r²SCAN is typically 20 to 30% too narrow, by our tests."], "caution": "Some of these results are doubtful; see the notes after them.", "values": {"host_band_gap_eV": 4.52, "stable_charges": [1, -1], "transition_levels": [{"charges": "+1/-1", "above_valence_band_eV": 3.97, "below_conduction_band_eV": 0.55}]}, "structure": {"cell": {"a": 8.215, "c": 5.94}, "sites": [["Ge", "6c", 0.0823, 0.5115, 0], ["Ge", "6c", 0.0859, 0.8326, 0.2963], ["N", "2a", 0, 0, 0.2972], ["N", "2b", "1/3", "2/3", 0.9391], ["N", "6c", 0.0032, 0.6835, 0.0428], ["N", "6c", 0.0447, 0.3884, 0.2722]], "relaxed_in": "r²SCAN", "starting_structure": "a calculated one from the Materials Project"}, "ground_state": {"method": "r²SCAN", "program": "our DFT code", "energy_above_hull_meV_per_atom": 0, "magnetic_order": "none"}, "notes_on_the_results": {"notes": ["Charges from +1 to −3 were calculated, in a supercell of 84 atoms whose images lie 10.1 Å apart. There, at one mean-value k-point, away from Γ, VASP relaxed 22 defect structures with PBEsol, and then, with r²SCAN, the best at each charge that the defect held. A relaxation stops, often at its first step in the second functional, once it is predicted to gain under 4 meV more in the first or 8 meV in the second, and that gain is counted. One that runs out of steps may have up to 50 meV left. The size correction (after Kumagai and Oba) uses a static permittivity of 9.1 to 9.2 by axis. Of three sites it is on the one that is lowest at a charge of +1, by 0.03 and 0.09 eV in PBEsol. Its other charges were started only there, and on another site its levels may differ. Of the four sites that N has, only three were calculated.", "VASP then ran DD-RSH-CAM on six of the defect's structures and on the perfect cell, with the atoms held. Those are the states that were stable in r²SCAN or might become so, and the hybrid hasn't tested any other charge. The valence-band top is the perfect cell's highest level, moved by r²SCAN's step from its k-point to the true top, and the gap of 4.5 eV is DD-RSH-CAM's by our DFT code. DD-RSH-CAM's share of exact exchange falls from 100% at short range to 21% at long range, which is the inverse of the crystal's electronic permittivity, and is half way between at 0.3 Å.", "As the Fermi level rises through the gap, the defect's charge goes from +1 to −1. (+1/−1) lies 3.97 eV above the valence-band top and 0.55 eV below the conduction-band bottom. It takes more than one electron at once (negative U), and there the charge 0 lies 0.45 eV higher.", "Counting from the valence-band top, the study from r²SCAN's energies, in HSE06's gap of 3.8 eV, has (+1/−1) at 3.16 eV. That puts (+1/−1) 0.64 eV below HSE06's conduction-band bottom.", "At a charge of +1, it has 3 Ge at 1.89 to 1.93 Å, where N had 3 Ge at 1.84 Å. At a charge of −1, it has 2 Ge at 1.78 to 1.84 Å, where N had 3 Ge at 1.84 Å (of which 1 Ge is now 2.85 Å away), and lies 1.3 Å off the site.", "At a charge of −1, DD-RSH-CAM leaves a force of 1.0 eV/Å, net of any in the perfect cell, on an atom, so that state might gain up to some tenths of an eV by relaxing."]}, "run_times": {"this_property": ["Our DFT code, r²SCAN DFPT permittivity and Born charges with their ground state (28 atoms, 80 k-points, further k-points of its own for the field's response): 53 s on 16 vCPUs (AMD EPYC).", "Our DFT code, RPA@r²SCAN dielectric matrix at one q-point with its ground state (28 atoms, 2 k-points, 1,448 empty bands, 150 eV screening cutoff): 38 s on 16 vCPUs (AMD EPYC).", "Our DFT code, DD-RSH-CAM single point (28 atoms, 36 k-points): 85 s on 16 vCPUs (AMD EPYC).", "Our DFT code, DD-RSH-CAM's screened stand-in single point with band energies (28 atoms, 36 k-points, bands at 1 k-point): 2.9 min on 16 vCPUs (AMD EPYC).", "Our DFT code, r²SCAN single point (28 atoms, 36 k-points): 20 s on 4 vCPUs (AMD EPYC).", "Our DFT code, HSE06 single point with band energies (28 atoms, 36 k-points, bands at 1 k-point): 1.8 min on 16 vCPUs (AMD EPYC).", "Our DFT code, r²SCAN single point with band energies (28 atoms, 80 k-points, bands at 4 k-points): 23 s on 4 vCPUs (AMD EPYC).", "Our DFT code, r²SCAN DFPT Γ-point phonons, permittivity and Born charges with their ground state (28 atoms, 80 k-points, further k-points of its own for the field's response): 2.8 min on 16 vCPUs (AMD EPYC).", "pydefect, finite-size charge corrections, 31 runs: 2 to 6 s each on 4 vCPUs (AMD EPYC), summing to 86 s.", "Its runs, timed or not, include those on the perfect crystal, and the semilocal search for the defect's structures."]}}